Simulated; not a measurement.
{"formula": "BiRh2Te3", "space_group": "P-3m1", "property": "orbital make-up of the electronic states", "method": {"name": "r²SCAN+rVV10, with Löwdin's projections of the states", "program": "our DFT code", "known_error": "In our tests on 61 crystals, our DFT code and VASP agreed within 0.05 eV on a centre and 1 point on a share nine times in ten, but another choice of orbitals often changes a share by 10 to 60% of itself, and typically moves a centre by 0.1 eV, or by 0.3 for an early metal's d and 0.7 for a metal's p."}, "notes": ["Our DFT code projects the states on free atoms' orbitals, made orthogonal by Löwdin's method, and our own script averages over energy, so counts and shares are approximate.", "A shell's centre is the mean energy of the middle 80% of its filled states, over all its element's atoms, and its marks are the means around their 10% and 90% points. Its count includes its share of the bonds, so a formally empty shell has one too.", "Energies are from the Fermi level, and states are counted down to −12 eV, or −17 for Bi 6s, Bi 6p, Te 5s and Te 5p. A shell may have gaps between its marks, so its centre is a mean and needn't be a level. Weight in a distant band can pull a mark far out, and the centre too.", "Densities of states are of both spins, and are converged to about 5%, except beside narrow peaks and in dips. Those at the Fermi level are averaged over about 0.1 eV, so beside a steep edge they take in its tail.", "The rest of the states lies in shells that aren't named, such as most elements' outer s, or in no orbital, as between the atoms. Most metals' empty p shells aren't projected on, so their neighbours' counts and shares take in part of that weight.", "These states are calculated without spin–orbit coupling, which would split Bi 6p and Te 5p."], "structure": {"cell": {"a": 7.815, "c": 5.549}, "sites": [["Bi", "2d", "1/3", "2/3", 0.2795], ["Rh", "1a", 0, 0, 0], ["Rh", "3e", 0.5, 0, 0], ["Te", "6i", 0.1683, 0.8317, 0.7522]], "relaxed_in": "r²SCAN+rVV10", "starting_structure": "a calculated one from the Alexandria database"}, "values": {"filled_shells": {"Bi 6s": {"electrons_per_atom": 1.9, "centre_eV": -11.07, "lower_mark_eV": -12.3, "upper_mark_eV": -6.5}, "Bi 6p": {"electrons_per_atom": 2.8, "centre_eV": -3.18, "lower_mark_eV": -6.3, "upper_mark_eV": -0.8}, "Rh 4d": {"electrons_per_atom": 8.4, "centre_eV": -2.58, "lower_mark_eV": -4.7, "upper_mark_eV": -1.0}, "Te 5s": {"electrons_per_atom": 1.8, "centre_eV": -11.52, "lower_mark_eV": -12.6, "upper_mark_eV": -7.5}, "Te 5p": {"electrons_per_atom": 4.1, "centre_eV": -3.26, "lower_mark_eV": -5.4, "upper_mark_eV": -0.7}}, "states_at_the_fermi_level_per_eV_per_atom": 0.19, "mean_states_per_eV_per_atom_in_ranges_from_the_fermi_level": {"−1.5 to 0 eV": 0.79, "−0.3 to 0 eV": 0.33, "0 to 0.3 eV": 0.26, "0 to 1.5 eV": 0.39}, "shares_at_the_fermi_level_percent": {"Te 5p": 34, "Rh 4d": 31, "Bi 6p": 26, "Te 5s": 3, "Bi 6s": 1, "the rest": 4}, "states_at_the_fermi_level_per_eV_per_atom_of_its_element": {"Bi 6s": 0.013, "Bi 6p": 0.3, "Rh 4d": 0.18, "Te 5s": 0.011, "Te 5p": 0.13}}, "ground_state": {"method": "r²SCAN+rVV10", "program": "our DFT code", "energy_above_hull_meV_per_atom": 61, "magnetic_order": "none"}, "notes_on_the_results": {"notes": ["Within 1.5 eV of the Fermi level the density of states, per eV and atom and averaged over about 0.1 eV, is highest (1.31) at the lower end of that range. Within 1.5 eV of the Fermi level it is lowest (0.15) at −0.05 eV.", "The remaining notes are on the crystal's structure and ground state.", "Spin–orbit coupling takes the ground state's density of states at the Fermi level from 0.19 to 0.25 per eV per atom."]}, "run_times": {"this_property": ["Our DFT code, r²SCAN+rVV10 single point with density of states (12 atoms, 252 k-points, 1,200-point k-mesh for the density of states): 48 s on 16 vCPUs (Intel Xeon)."]}}